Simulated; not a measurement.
{"formula": "Ba2Sr6Mg", "space_group": "P-6m2", "property": "orbital make-up of the electronic states", "method": {"name": "r²SCAN, with Löwdin's projections of the states", "program": "our DFT code", "known_error": "In our tests on 61 crystals, our DFT code and VASP agreed within 0.05 eV on a centre and 1 point on a share nine times in ten, but another choice of orbitals often changes a share by 10 to 60% of itself, and typically moves a centre by 0.1 eV, or by 0.3 for an early metal's d and 0.7 for a metal's p."}, "notes": ["Our DFT code projects the states on free atoms' orbitals, made orthogonal by Löwdin's method, and our own script averages over energy, so counts and shares are approximate.", "A shell's centre is the mean energy of the middle 80% of its filled states, over all its element's atoms, and its marks are the means around their 10% and 90% points. Its count includes its share of the bonds, so a formally empty shell has one too.", "Energies are from the Fermi level, and states are counted down to −17 eV. A shell may have gaps between its marks, so its centre is a mean and needn't be a level. Weight in a distant band can pull a mark far out, and the centre too.", "Densities of states are of both spins, and are converged to about 5%, except beside narrow peaks and in dips. Those at the Fermi level are averaged over about 0.1 eV, so beside a steep edge they take in its tail.", "The rest of the states lies in shells that aren't named, such as most elements' outer s, or in no orbital, as between the atoms. Most metals' empty p shells aren't projected on, so their neighbours' counts and shares take in part of that weight.", "The empty d shells of Ba and Sr are projected on for the shares, and not for the counts.", "The d shells of Ba and Sr are wide enough to take in part of the neighbours' states, so their weight at the Fermi level can be too high.", "These states are calculated without spin–orbit coupling, which would split Ba 5p."], "caution": "The crystal's structure or ground state is in some doubt; see the notes after the results.", "values": {"filled_shells": {"Ba 5p": {"electrons_per_atom": 6.0, "centre_eV": -14.54, "lower_mark_eV": -14.7, "upper_mark_eV": -14.4}}, "states_at_the_fermi_level_per_eV_per_atom": 0.6, "mean_states_per_eV_per_atom_in_ranges_from_the_fermi_level": {"−1.5 to 0 eV": 0.86, "−0.3 to 0 eV": 0.89, "0 to 0.3 eV": 0.86, "0 to 1.5 eV": 1.45}, "shares_at_the_fermi_level_percent": {"Sr 4d": 51, "Ba 5d": 21, "the rest": 28}, "states_at_the_fermi_level_per_eV_per_atom_of_its_element": {"Ba 5d": 0.57, "Sr 4d": 0.46}}, "structure": {"cell": {"a": 4.331, "c": 30.735}, "sites": [["Ba", "2g", 0, 0, 0.317], ["Sr", "2g", 0, 0, 0.0857], ["Sr", "2h", "1/3", "2/3", 0.1996], ["Sr", "2h", "1/3", "2/3", 0.434], ["Mg", "1c", "1/3", "2/3", 0]], "relaxed_in": "r²SCAN", "starting_structure": "a calculated one from the Alexandria database"}, "ground_state": {"method": "r²SCAN", "program": "our DFT code", "energy_above_hull_meV_per_atom": 72, "magnetic_order": "ferromagnetic"}, "notes_on_the_results": {"notes": ["Within 1.5 eV of the Fermi level the density of states, per eV and atom and averaged over about 0.1 eV, is highest (1.89) at +1.25 eV. Within 1.5 eV of the Fermi level it is lowest (0.53) at the lower end of that range.", "The remaining notes are on the crystal's structure and ground state.", "DFT often gives a metal weak moments that the real one lacks, so this one's may not be real.", "In its magnetic order, a distortion shifts atoms by up to 0.02 Å, which is averaged out in the structure that is given."]}, "run_times": {"this_property": ["Our DFT code, r²SCAN single point with density of states, 4 runs (9 atoms, 972-point k-mesh for the density of states, spin-polarised): from 19 min (300 k-points) to 39 min (588 k-points) on 16 vCPUs (Intel Xeon), summing to 1.8 h.", "Of these, the runs added for the analysis of the shells (methods run: r²SCAN) used 15 vCPU-hours.", "Of these, the runs added for the analysis of the Fermi level (methods run: r²SCAN) used 14 vCPU-hours.", "A calculation may also rest on runs that weren't added for it."]}}